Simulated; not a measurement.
{"formula": "Y4Fe3IrSi4", "space_group": "P-4m2", "property": "Bader charges", "method": {"name": "r²SCAN, with Bader's analysis of the density", "program": "our DFT code", "known_error": "In our tests on over 100 crystals, our DFT code's and VASP's mean charges of an element differed by 0.01 e in the median, and by about 0.3 e at most, in perchlorates, where our DFT code's match a calculation with all the electrons."}, "notes": ["Sites are numbered by element in the order of the structure's list, and are given only where an element's atoms differ by 0.05 e or more.", "A Bader charge is not an oxidation state: in a salt it's usually smaller, and in an alloy it also counts how the atoms share the space.", "Our own script averages the atoms' charges, and gives any maximum of the density on a bond between two like atoms of a non-metal or metalloid to those atoms.", "The values leave out spin–orbit coupling.", "The remaining notes are on the crystal's structure and ground state.", "r²SCAN puts the magnetic metals Cr, Fe and Co too low in energy beside many of their compounds, so one that has been made can seem unstable, most of all where that element is among its competing phases.", "r²SCAN can give a metal moments that are too large, or that the real one lacks, and can choose the wrong order."], "caution": "Some of these results are doubtful; see the notes after them.", "values": {"mean_charges_e": null}, "structure": {"cell": {"a": 4.041, "c": 13.435}, "sites": [["Y", "2g", 0, 0.5, 0.164], ["Y", "2g", 0, 0.5, 0.6613], ["Fe", "1a", 0, 0, 0], ["Fe", "1b", 0.5, 0.5, 0], ["Fe", "1c", 0.5, 0.5, 0.5], ["Ir", "1d", 0, 0, 0.5], ["Si", "2g", 0, 0.5, 0.4056], ["Si", "2g", 0, 0.5, 0.9007]], "relaxed_in": "r²SCAN", "starting_structure": "a calculated one, made by putting other elements into a structure from the Materials Project or the Crystallography Open Database and relaxing it with the learned potential PET-OMat"}, "ground_state": {"method": "r²SCAN", "program": "our DFT code", "energy_above_hull_meV_per_atom": 69, "magnetic_order": "ferrimagnetic"}, "notes_on_the_results": {"notes": ["A run for this analysis departs from the ground state's: a moment differs by 0.15 μB. So one of the two isn't converged, or they are in different states. For that reason its figures, which follow, don't count as the crystal's values.", "Bader charges, in e, as each element's mean: Y +1.54, Fe −0.18, Ir −2.12 and Si −0.87.", "Where an element's atoms differ, their charges by site are: Fe1 −0.14, Fe2 −0.15, Fe3 −0.26, Si1 −0.37 and Si2 −1.37.", "The atoms' regions have mean volumes, in Å³, of: Y 17.0, Fe 13.5, Ir 22.3 and Si 22.2.", "The remaining notes are on the crystal's structure and ground state.", "In its magnetic order, a distortion strains the crystal by up to 0.5%, which is averaged out in the structure that is given."]}, "run_times": {"this_property": ["Our DFT code, r²SCAN single point with Bader charges (24 atoms, 196 k-points, spin-polarised): 13 min on 32 vCPUs (Intel Xeon)."]}}